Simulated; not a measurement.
{"formula": "Cs4KHg3F12", "space_group": "Im-3m", "property": "Bader charges", "method": {"name": "r²SCAN, with Bader's analysis of the density", "program": "our DFT code", "known_error": "In our tests on over 100 crystals, our DFT code's and VASP's mean charges of an element differed by 0.01 e in the median, and by about 0.3 e at most, in perchlorates, where our DFT code's match a calculation with all the electrons."}, "notes": ["A Bader charge is not an oxidation state: in a salt it's usually smaller, and in an alloy it also counts how the atoms share the space.", "Our own script averages the atoms' charges, and gives any maximum of the density on a bond between two like atoms of a non-metal or metalloid to those atoms.", "Electrons between the atoms, as in an electride, count as an atom's unless the density has a maximum there.", "The values leave out spin–orbit coupling.", "The remaining notes are on the crystal's structure and ground state.", "Without a U, r²SCAN can turn an insulating oxide or halide with moments into a metal.", "r²SCAN can give a metal moments that are too large, or that the real one lacks, and can choose the wrong order."], "caution": "The crystal's structure or ground state is in some doubt; see the notes after the results.", "structure": {"cell": {"a": 9.269}, "sites": [["Cs", "8c", 0.25, 0.25, 0.25], ["K", "2a", 0, 0, 0], ["Hg", "6b", 0, 0.5, 0.5], ["F", "12d", 0.25, 0, 0.5], ["F", "12e", 0.2709, 0, 0]], "relaxed_in": "r²SCAN", "starting_structure": "a calculated one from the Alexandria database"}, "values": {"mean_charges_e": {"Cs": 0.93, "K": 0.89, "Hg": 1.39, "F": -0.73}, "mean_basin_volumes_Å3": {"Cs": 34.9, "K": 17.5, "Hg": 16.9, "F": 15.9}}, "ground_state": {"method": "r²SCAN", "program": "our DFT code", "energy_above_hull_meV_per_atom": 0, "magnetic_order": "ferromagnetic", "kind_of_order_is_decided_in_this_method": false}, "notes_on_the_results": {"notes": ["The remaining notes are on the crystal's structure and ground state.", "The ground state's Fermi level lies about 0.2 eV below a gap of about 2.8 eV, with 1 hole between them for every 20 atoms. A functional without exact exchange, or a high symmetry, can spread out a carrier that the real crystal traps."]}, "run_times": {"this_property": ["Our DFT code, r²SCAN single point with Bader charges (20 atoms, 6×6×6 k-mesh, spin-polarised): 19 s on 16 vCPUs (AMD EPYC)."]}}